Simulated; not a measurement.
{"formula": "BaSrZn4", "space_group": "Imm2", "property": "optical response and colour of a metal", "method": {"name": "r²SCAN", "program": "dft", "known_error": "In our tests on 21 metals, its reflectance near 633 nm missed the measured one by 4 percentage points in the median, but by 19 to 28 in copper, TiN and AuAl₂, and in an earlier test by 38 in VN."}, "notes": ["The spectrum is that of independent particles, without local fields or spin–orbit coupling. The free electrons' damping isn't calculated, but taken as 0.1 eV. The transitions between bands are smeared by 0.1 eV, and their lifetimes, which would smooth peaks and dips, are left out.", "A reflectance is a flat surface's at normal incidence, and the colour is that of its mirror reflection in daylight. They and ε are means over polarisations. The film is free-standing and has that mean ε, and the sunlight is AM1.5G. The sphere is far smaller than the wavelength, and a value for a range is a mean over photon energy. The dip is the lowest clear local minimum from 390 to 750 nm, and its place is only rough.", "The lowest plasmon is taken as the first energy at which ε₁ rises through zero with an ε₂ under 2, or under 5 if that zero is sharp. The strongest peak of energy loss can lie far higher. Over 8 eV ε₁ often grazes zero, so the plasmon can be many eV wide, and another zero could have counted. Its energy hasn't been tested against measurement."], "structure": {"cell": {"a": 4.89, "b": 7.905, "c": 7.65}, "sites": [["Ba", "2a", 0, 0, 0], ["Sr", "2b", 0, 0.5, 0.1152], ["Zn", "4d", 0, 0.1719, 0.4047], ["Zn", "4d", 0, 0.3251, 0.7239]], "relaxed_in": "r²SCAN", "starting_structure": "a calculated one from the Open Quantum Materials Database"}, "values": {"unscreened_plasma_energy_of_free_electrons_eV": 3.31, "least_unscreened_plasma_energy_over_polarisations_eV": 3.1, "polarisation_of_plasmon_and_onset": "along a", "lowest_plasmon_eV": 10.38, "interband_onset_eV": null, "reflectance_percent": {"450 nm": 61, "550 nm": 59, "633 nm": 58, "650 nm": 57}, "permittivity_at_633_nm": {"ε1": -3.2, "ε2": 21}, "dip_in_reflectance": {"wavelength_nm": 720, "reflectance_percent": 52}, "interband_ε2": {"0.5 eV": 85, "0.75 eV": 56, "1 eV": 32, "1.25 eV": 20, "1.5 eV": 16, "2 eV": 20, "3 eV": 9.6, "5 eV": 3.5}, "plasmonic_quality_−ε1/ε2_at_633_nm": 0.15, "colour_CIELAB": {"L*": 82, "a*": -1, "b*": -1, "C*": 1}, "sunlight_absorbed_by_an_opaque_piece_percent": 37, "daylight_through_a_10_nm_film_percent": 24, "width_of_hyperbolic_range_eV": 0.0, "absorption_of_a_small_sphere_in_water_um2_per_um3": {"400 to 700 nm": 19, "700 to 1350 nm": 6.6}, "mean_interband_ε2_from_800_to_2500_nm": 38}, "ground_state": {"method": "r²SCAN", "program": "dft", "energy_above_hull_meV_per_atom": 25, "magnetic_order": "none"}, "notes_on_the_results": {"notes": ["The free electrons' plasma energy is 3.31 eV (3.7 along a, 3.1 along b and 3.1 along c). The plasmon is given for light polarised along a, where the crystal conducts best. With the transitions between bands, the lowest plasmon lies at 10.38 eV, where that polarisation's ε₁ rises through zero and ε₂, with the free electrons' part, is 0.54.", "Up to 8 eV, the mean ε₂ of the transitions between bands has local peaks of 21 at 1.9 eV and 2.0 at 7.4 eV. For light polarised along a, the ε₂ of the transitions between bands is already over 1 at 0.3 eV, the lowest energy that is looked at, so no onset is given. A clear window, in which it stays under 1 just above the plasmon, is looked for only where the plasmon lies under 5 eV.", "At 633 nm, by axis, ε is −6.0 + 20i along a, −5.4 + 19i along b and 1.8 + 24i along c. Depending on the polarisation, it reflects 60% along a, 59% along b and 56% along c, a contrast of 4 points.", "The absorption of a small sphere of it in water has no strong, clear peak between 0.5 and 5 eV, but rises to 142 μm² per μm³ by 5 eV. The sphere's plasmon needs ε₁ near −3.5 and a small ε₂.", "From 1.57 eV to 2.03 eV, ε₁ is negative for one polarisation and positive for another. But to count as hyperbolic it has to be larger in size than ε₂ in both, and no such range is 0.05 eV wide. Within that stretch it comes nearest at 1.69 eV, where ε is −3.8 + 15i along a, −1.4 + 17i along b and 4.3 + 17i along c.", "The remaining notes are on the crystal's structure and ground state.", "Another structure of this formula, one from Alexandria in space group Immm, lies 6 meV per atom below the crystal."]}, "run_times": {"this_property": ["r²SCAN single point with independent-particle optics (6 atoms, 384 k-points, 96-point k-mesh for the optics, 88 bands, k·p interpolation between the k-points): 63 s on 4 vCPUs (AMD EPYC)."]}}